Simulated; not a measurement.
{"formula": "C16H11BrCl2O2", "space_group": "P-1", "property": "relaxed structure and formation energy", "method": {"name": "r²SCAN+rVV10", "program": "dft", "known_error": "On molecular and organic crystals with hydrogen in our tests, none with a Hubbard U, it put 14 formation energies 0.1 eV per atom below their measured enthalpies, and made volumes 5% too small, on average. Its competing phases and elements may have used any of our builds. Put on one zero, their energies agreed within 0.13 meV per atom in nine of ten, but about one magnetic run in fifty ended in another state."}, "notes": ["The hull is built from a list of measured and predicted phases of these elements, in the same method. Most of those were relaxed by a learned potential and then loosely by DFT, which in a few left the potential's cell as it was.", "The formation energy leaves out zero-point energy, which matters with so much hydrogen.", "The cohesive energy is relative to free atoms, and not to free molecules.", "An organic compound can lie far above the hull and still keep, since its bonds change only over high barriers.", "The groups are judged by their atoms' distances, and leave out bonds to metals.", "A label such as C1 counts that element's sites, in the structure's order.", "The formation energy is relative to graphite, H₂ molecules, O₂ molecules, solid Br₂ and Cl₂ molecules.", "Our list of phases has no other structure of this formula, so none was compared.", "In a crystal of molecules, the gap in r²SCAN+rVV10 was typically 35 to 45% narrower than by G₀W₀ in our tests."], "values": {"formation_energy_eV_per_atom": -0.098, "energy_above_hull_meV_per_atom": 262, "cohesive_energy_eV_per_atom": 5.06, "band_gap_eV": 2.17, "gap_is_direct": false, "least_direct_gap_eV": 2.23, "density_g_per_cm3": 1.77, "volume_Å3_per_atom": 11.32, "magnetic_order": "none", "covalent_groups_of_non_metals_per_formula_unit": {"C16H11BrCl2O2": 1}, "dimensions_of_bonding": 0, "is_polar": false, "nearest_neighbours_Å": {"C–H": 1.08, "C–O": 1.23, "C–C": 1.35, "C–Cl": 1.73, "C–Br": 1.9}, "neighbours": {"C1, C3, C5, C8, C9, C11, C15 and C16": "1 H at 1.08 to 1.09 Å and 2 C at 1.35 to 1.46 Å (C–C–C 118 to 127°)", "C2 and C14": "1 O at 1.23 to 1.35 Å and 2 C at 1.39 to 1.50 Å", "C4 and C10": "3 C at 1.40 to 1.50 Å", "C6 and C7": "2 C at 1.39 to 1.40 Å (122° apart) and 1 Cl at 1.73 to 1.74 Å", "C12": "2 C at 1.39 and 1.40 Å (121° apart) and 1 Br at 1.90 Å", "C13": "3 H at 1.09 Å and 1 O at 1.43 Å", "H1, H2, H3, H4, H5, H6, H7, H8, H9, H10 and H11": "1 C at 1.08 to 1.09 Å", "O1": "1 C at 1.23 Å", "O2": "2 C at 1.35 and 1.43 Å (118° apart)", "Br": "1 C at 1.90 Å", "Cl1 and Cl2": "1 C at 1.73 to 1.74 Å"}, "lowest_mixture_of_other_formulas": [{"formula": "C", "share_of_atoms": 0.469}, {"formula": "CH4", "space_group": "I-43m", "share_of_atoms": 0.156, "formation_energy_eV_per_atom": -0.258, "structure_is_from": "the Materials Project"}, {"formula": "(H3O)Br", "space_group": "R3m", "share_of_atoms": 0.156, "formation_energy_eV_per_atom": -0.827, "structure_is_from": "the Materials Project"}, {"formula": "(H3O)Cl", "space_group": "R3m", "share_of_atoms": 0.156, "formation_energy_eV_per_atom": -0.969, "structure_is_from": "the Materials Project"}, {"formula": "HCl", "space_group": "Cmc2_1", "share_of_atoms": 0.062, "formation_energy_eV_per_atom": -0.632, "structure_is_from": "the Materials Project"}], "energy_above_that_mixture_meV_per_atom": 262}, "structure": {"cell": {"a": 7.382, "b": 7.815, "c": 12.91, "alpha": 83.46, "beta": 88.15, "gamma": 78.24}, "sites": [["C", "2i", 0.0629, 0.0154, 0.2541], ["C", "2i", 0.0731, 0.312, 0.1609], ["C", "2i", 0.097, 0.8863, 0.3379], ["C", "2i", 0.111, 0.1792, 0.2549], ["C", "2i", 0.1337, 0.2573, 0.0586], ["C", "2i", 0.1859, 0.921, 0.4239], ["C", "2i", 0.1906, 0.2113, 0.3456], ["C", "2i", 0.237, 0.0978, 0.0456], ["C", "2i", 0.2321, 0.083, 0.4298], ["C", "2i", 0.2909, 0.0282, 0.9473], ["C", "2i", 0.306, 0.14, 0.8553], ["C", "2i", 0.3292, 0.846, 0.942], ["C", "2i", 0.3593, 0.3516, 0.6704], ["C", "2i", 0.3593, 0.07, 0.7622], ["C", "2i", 0.3788, 0.7763, 0.8485], ["C", "2i", 0.3948, 0.8878, 0.7592], ["H", "2i", -0.0033, 0.9886, 0.1859], ["H", "2i", 0.0579, 0.7606, 0.3356], ["H", "2i", 0.0847, 0.3529, -0.0075], ["H", "2i", 0.2195, 0.4132, 0.6936], ["H", "2i", 0.2753, 0.2806, 0.859], ["H", "2i", 0.2828, 0.0074, 0.1141], ["H", "2i", 0.2987, 0.1087, 0.4983], ["H", "2i", 0.3889, 0.4009, 0.5907], ["H", "2i", 0.4042, 0.6354, 0.8459], ["H", "2i", 0.46, 0.3798, 0.7232], ["H", "2i", 0.4325, 0.8363, 0.6856], ["O", "2i", 0.0116, 0.5376, 0.8303], ["O", "2i", 0.3784, 0.1663, 0.6699], ["Br", "2i", 0.301, 0.6859, 0.0611], ["Cl", "2i", 0.2428, 0.757, 0.5263], ["Cl", "2i", 0.2514, 0.4119, 0.3559]], "relaxed_in": "r²SCAN+rVV10", "before_relaxation": {"source": "a measured one from the Crystallography Open Database", "space_group": "P-1", "cell": {"a": 7.784, "b": 7.883, "c": 13.093, "alpha": 83.05, "beta": 88.9, "gamma": 78.6}, "sites": [["C", "2i", 0.0646, 0.0135, 0.2592], ["C", "2i", 0.0686, 0.305, 0.1601], ["C", "2i", 0.1013, 0.8899, 0.3441], ["C", "2i", 0.1108, 0.1755, 0.2551], ["C", "2i", 0.1278, 0.2485, 0.0598], ["C", "2i", 0.1879, 0.9279, 0.4257], ["C", "2i", 0.1938, 0.2102, 0.3414], ["C", "2i", 0.2325, 0.098, 0.0482], ["C", "2i", 0.2351, 0.0867, 0.4264], ["C", "2i", 0.2884, 0.0289, 0.9511], ["C", "2i", 0.3004, 0.1415, 0.8606], ["C", "2i", 0.3295, 0.8503, 0.9459], ["C", "2i", 0.3442, 0.354, 0.675], ["C", "2i", 0.3533, 0.0755, 0.7693], ["C", "2i", 0.3803, 0.7832, 0.8545], ["C", "2i", 0.3934, 0.8955, 0.767], ["H", "2i", 0.0072, 0.9875, 0.2032], ["H", "2i", 0.0678, 0.7828, 0.3457], ["H", "2i", 0.0889, 0.3234, 0.0008], ["H", "2i", 0.2257, 0.3989, 0.6941], ["H", "2i", 0.2726, 0.2615, 0.8621], ["H", "2i", 0.2755, 0.0283, 0.1083], ["H", "2i", 0.2934, 0.1107, 0.4827], ["H", "2i", 0.3658, 0.4049, 0.6068], ["H", "2i", 0.4054, 0.6633, 0.8524], ["H", "2i", 0.4235, 0.3825, 0.7225], ["H", "2i", 0.4292, 0.851, 0.7057], ["O", "2i", 0.015, 0.5495, 0.8339], ["O", "2i", 0.3697, 0.1725, 0.6775], ["Br", "2i", 0.3066, 0.6882, 0.0635], ["Cl", "2i", 0.2438, 0.7687, 0.5298], ["Cl", "2i", 0.2563, 0.4097, 0.344]]}}, "measured": ["Measured at 296 K: a = 7.784 Å, b = 7.883 Å, c = 13.093 Å, α = 83.05°, β = 88.90° and γ = 78.60° (Butcher et al., Acta Crystallographica E, 2007; COD 2216168). The relaxed volume is 7.3% smaller. In the measured cell, the relaxed fractional coordinates put every atom but H within 0.17 Å of its measured place, and every H within 0.30 Å. A measured place of H is often rough, above all where it was found with X-rays, which hardly see H and put it too near the atom that it is bonded to."], "notes_on_the_results": {"notes": ["DFT reaches this structure both by itself and after a learned potential has taken the relaxation's first steps. No distortion of lower symmetry was looked for, except any that an order of spins or orbitals brings, so the crystal may be unstable against one.", "Its volume ends 7% smaller than in the measured structure from which it began. The calculation leaves out thermal and zero-point expansion.", "The strongest bonds, judged by their lengths, form separate C₁₆H₁₁O₂BrCl₂ groups, and the shortest contact between those is H–H at 2.41 Å. Between atoms other than H it is C–C at 3.29 Å.", "No moments survive from a start with parallel spins.", "The band gap is indirect, from the zone-boundary point k = (0, 0.5, 0.5) to the zone-boundary point k = (0.5, 0, 0). The least direct gap lies at the zone-boundary point k = (0.5, 0, 0). Here k is in the reciprocal axes of the conventional cell."]}, "run_times": {"relaxation_and_ground_state": ["The learned potential PET-MAD, first guess at the structure, which DFT may not use (64 atoms): 56 s on 4 vCPUs (AMD EPYC).", "r²SCAN+rVV10 single point, 2 runs (64 atoms, 12 k-points, spin-polarised): 9 to 35 s each on 16 vCPUs.", "r²SCAN+rVV10 relaxation, 4 runs (64 atoms): from 11 s (18 k-points, 2 steps) to 51 s (60 k-points, 2 steps) on 16 vCPUs, summing to 1.8 min.", "r²SCAN+rVV10 single point with band energies, 3 runs (64 atoms, 18 k-points): from 9 s (bands at 15 k-points) to 26 s (bands at 96 k-points) on 16 vCPUs (AMD EPYC), summing to 56 s.", "Together these used 59 vCPU-minutes."]}}